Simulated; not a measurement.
{"property": "capture of carriers at a defect's level", "host": "Hf₀.₅Zr₀.₅O₂ in hafnia's polar orthorhombic form, with Hf and Zr in alternate (001) planes", "formula": "HfZrO4", "space_group": "Pc", "defect": "Al on a site of Hf next to Sr on a site of Hf", "symbol": "Al_Hf–Sr_Hf", "level": "(-1/-2)", "series": ["Capture at the levels of Al_Hf–Sr_Hf in Hf₀.₅Zr₀.₅O₂ in hafnia's polar orthorhombic form, with Hf and Zr in alternate (001) planes", "Capture at the (-1/-2) level of Al_Hf in Hf₀.₅Zr₀.₅O₂ in hafnia's polar orthorhombic form, with Hf and Zr in alternate (001) planes, alone and with a neighbouring defect", "Capture at the (-1/-2) level of Sr_Hf in Hf₀.₅Zr₀.₅O₂ in hafnia's polar orthorhombic form, with Hf and Zr in alternate (001) planes, alone and with a neighbouring defect"], "method": "Every value is calculated by DFT, and not measured, in our plane-wave PAW DFT code. Each is under its method's name: the screened hybrid HSE06; DD-r²SCAN, which is r²SCAN with a share of 1/ε∞ = 0.205 of unscreened exact exchange; the middle-range hybrid HISS; or plain r²SCAN, whose gap is too narrow. The cell has 144 sites, on r²SCAN's lattice, with one mean-value k-point and smooth cutoffs centred on 510 eV (HSE06 and HISS) and 540 eV (DD-r²SCAN and r²SCAN). Each charge's start came from a search of many sites, shapes and spins in r²SCAN and HSE06, on an earlier build. HSE06 relaxed those starts. To find two states that a downhill path joins, one charge's structure is then given the other charge and relaxed. Each method relaxed both states at those spins, and followed each along the line through the minima, with closed shells kept unpolarised. Lower electronic states were searched for at both minima's structures, and not at the other points. The points take a looser SCF tolerance than the default, which moved a test's energy by under 0.2 meV. Where the carrier leaves its orbital on the defect, the difference of the two curves is extended as a straight line. Levels have Kumagai and Oba's correction (Phys. Rev. B 89, 195205), and count from that method's own band edges. The ions beyond the cell are added, as a second vibration that a point charge displaces, to the relaxation energies, Huang–Rhys factors, light, barriers and cross-sections. Cross-sections follow Alkauskas, Yan and Van de Walle (Phys. Rev. B 90, 075202), on each method's anharmonic curves. All take HSE06's electron–phonon coupling with the bands within 26 meV of the edge, uncorrected for the cell's charge, and a point charge's Sommerfeld factor at HSE06's harmonic mean mass. That analysis is by our own code. There is no spin–orbit coupling, dispersion term, vibrational entropy or narrowing of the gap by vibrations.", "lab_check": {"result": "This kind missed most of the marks that were set before it was compared with measurements. Only its levels passed. The figures are HSE06's, mostly for Si, Ge and GaN, and no gate oxide or silicon nitride was checked.", "levels": "Passed in HSE06 and DD-r²SCAN, and missed in the other two. 55 of 57 were found, and missed by 0.13 eV on average (10% of the gap), and by up to 0.67. DD-r²SCAN's missed by 0.13, HISS's by 0.18 and r²SCAN's by 0.28. Differences within a host missed by 0.14 eV, which is 90% of their mean size, though those over 0.2 eV had the right sign in 93% of pairs. The only three in oxides (Ga₂O₃ and ZnO) were all about 0.4 eV too shallow (34 to 71% of their depth). HSE06's gaps of GaN and AlN are 8% too narrow, and the other hybrids' 5 to 16% too wide. Oxides' gaps may be further off.", "relaxation_energies": "Missed. 20 were too large by 0.17 eV on average (53% of the measured mean), as an offset and not a factor, and the other hybrids' were larger still. In GaN about 0.07 eV of that comes from how the measured ones are defined. Changes within a host were good to 28%, and those over 0.1 eV had the right sign in 96% of pairs. Ten phonon energies were 37% too low, largely as they leave out the ions beyond the cell.", "light": "Missed. All 16 energies were too low, by 0.45 eV on average (17%; DD-r²SCAN's missed by 12% and HISS's by 11%) and by up to 1.3 in ZnO, though changes over 0.2 eV within a host all had the right sign. Ten widths in GaN were within 11% on average, but their order was unreliable.", "cross_sections": "Missed badly. 30 of 44 got a value. The 16 that release under three times their relaxation energy were off by a median factor of 10, and by up to 10⁵. The other 14 were off by a median factor of about 6,000, and by up to 10¹⁰ or more, nearly all too low, as were all 7 at attractive centres.", "barriers": "Missed. The cross-sections' own had a value for only 11, which missed by 0.02 eV on average, or as much as their size. Of the 16 classical barriers on the curves, 8 were under 0.1 eV, and the rest were 0.12 to 2.3 eV. So a high barrier or a small cross-section here doesn't show that the real capture is slow."}, "known_error": "A random sample, of 69 levels of 25 defects, was repeated in HSE06 in a cell about twice as large, at one k-point. In gaps over 2 eV the levels moved by 0.3% of the gap on average, the relaxation energies by 1.5% of their mean and the barriers by 5% of theirs. In narrower gaps those were 1.3%, 7% and 27%, the last mostly in a few cases. Cross-sections typically moved under twofold, but at worst by over 10⁵ (in Ge). By the later, fuller set of those repeats, about one in nine distances between the minima, and one in seven Huang–Rhys factors, moved by 10% or more. Searching 26 crossings in all coordinates changed their barriers by about 20% of their mean, and lowered 5 by over 0.1 eV. In a small cell, VASP's HSE06 repeated 172 sums of the two relaxation energies to 0.3% of their mean in the wider gaps, and to 0.5% in the narrower. In one more it ended in another electronic state, and was 55% higher. A barrier that rests on an extended curve is rough. Searching 61 defects again, with three times the random moves, found a lower state at 7 of their 183 stable charges (4%).", "definitions": "Q is the mass-weighted distance along the straight line from the higher charge's minimum (x = 0) to the lower's (x = 1). A charge's relaxation energy is its energy at the other's structure above its own minimum. Its phonon energy is from the cell's curvature along Q about that minimum, and its Huang–Rhys factor counts the phonons in its relaxation. A barrier on the curves is the least classical energy at which the two states meet, with the carrier at its band's edge. Tunnelling or a crossing off the line can make a real activation energy far lower, and a repulsive centre's field adds to it. Marcus's is (released − λ)²/4λ, for the mean relaxation energy λ, where the two are within twofold. A capture is inverted if it releases more than the final charge's relaxation energy. Light's energies are vertical ones, between the level and that band's edge. They're given where they lie in the gap and both charges keep the carrier on the defect, and don't show that it glows. A width is at half height, for a Gaussian. It takes one vibration along the line for all those in the cell, and so is narrower than they would give wherever soft and stiff ones both take part. A cross-section is for direct capture by many phonons alone, into one final structure, and is the coefficient over √(3kT/m), with the density-of-states mass. It leaves out capture through excited or hydrogen-like states, other vibrations, Auger capture and light, so a real one can be far larger. The carrier is taken to be in its band, though many oxides trap holes by themselves. A host's atom between the sites, with an empty site beside it, has sometimes just swung aside by about 1 Å, with its bonds whole. A small v is a vacancy.", "notes_with_values_in_HSE06_unless_they_name_another_method": ["In this host HSE06 traps a hole with no defect, about 0.35 eV from its band's edge. So a defect binds one only by as much as its level is deeper than that.", "Some of these results are doubtful; see the notes after them."], "band_gap_eV": {"HSE06": 5.62, "DD-r²SCAN": 6.33, "HISS": 6.49, "r²SCAN": 4.47}, "level_above_valence_band_eV": {"HSE06": 2.2, "DD-r²SCAN": 2.39, "HISS": 2.84, "r²SCAN": 1.16}, "distance_between_the_minima_u½Å": {"HSE06": 3.4, "DD-r²SCAN": 3.35, "HISS": 3.33, "r²SCAN": 3.68}, "longest_move_of_an_atom_Å": {"HSE06": 0.47, "DD-r²SCAN": 0.46, "HISS": 0.48, "r²SCAN": 0.45}, "part_of_each_relaxation_energy_from_ions_beyond_the_cell_eV": 0.29, "states": [{"charge": -1, "net_spin_μB": 0, "structure_in_HSE06": "One O lies between the sites, with 1 O at 1.44 Å, 1 Al at 1.88 Å, 1 Zr at 2.26 Å and 1 Sr at 2.90 Å. One Sr lies 0.33 Å from a 7-fold site of Hf, with 8 O at 2.33 to 2.90 Å. One Al lies 0.58 Å from a 7-fold site of Hf, with 4 O at 1.78 to 1.88 Å. A 3-fold site of O is empty, 1.21 Å from the O, 1.74 Å from the Sr and 2.45 Å from the Al.", "relaxation_energy_eV": {"HSE06": 2.64, "DD-r²SCAN": 2.68, "HISS": 3.26, "r²SCAN": 1.65}, "phonon_energy_meV": {"HSE06": 70, "DD-r²SCAN": 70, "HISS": 76, "r²SCAN": 60}, "Huang_Rhys_factor": {"HSE06": 37.0, "DD-r²SCAN": 38.0, "HISS": 43.0, "r²SCAN": 26.0}}, {"charge": -2, "net_spin_μB": 1, "structure_in_HSE06": "One Sr lies on a 7-fold site of Hf, with 8 O at 2.34 to 2.98 Å. One Al lies 0.44 Å from a 7-fold site of Hf, with 5 O at 1.82 to 2.37 Å. Those two atoms are 3.45 Å apart.", "relaxation_is_a_rough_one_from_an_extended_curve_in": "HSE06, DD-r²SCAN, HISS and r²SCAN", "relaxation_energy_eV": {"HSE06": 4.08, "DD-r²SCAN": 4.17, "HISS": 4.53, "r²SCAN": 3.67}, "phonon_energy_meV": {"HSE06": 43, "DD-r²SCAN": 44, "HISS": 46, "r²SCAN": 36}, "Huang_Rhys_factor": {"HSE06": 91.0, "DD-r²SCAN": 91.0, "HISS": 95.0, "r²SCAN": 98.0}}], "electron_capture": {"reaction": "Al_Hf–Sr_Hf(-1) + e⁻ → Al_Hf–Sr_Hf(-2)", "centre": "repulsive", "energy_released_eV": {"HSE06": 3.42, "DD-r²SCAN": 3.94, "HISS": 3.66, "r²SCAN": 3.3}, "barrier_rests_on_an_extended_curve_in": "HSE06, DD-r²SCAN, HISS and r²SCAN", "barrier_on_the_curves_eV": {"HSE06": 0.03, "DD-r²SCAN": 0.0, "HISS": 0.05, "r²SCAN": 0.01}, "Marcus's_barrier_eV": {"HSE06": 0.0, "DD-r²SCAN": 0.02, "HISS": 0.0}, "no_cross_section": "No usable electron–phonon coupling was obtained."}, "hole_capture": {"reaction": "Al_Hf–Sr_Hf(-2) + h⁺ → Al_Hf–Sr_Hf(-1)", "centre": "attractive", "energy_released_eV": {"HSE06": 2.2, "DD-r²SCAN": 2.39, "HISS": 2.84, "r²SCAN": 1.16}, "barrier_rests_on_an_extended_curve_in": "r²SCAN", "barrier_on_the_curves_eV": {"HSE06": 0.06, "DD-r²SCAN": 0.02, "HISS": 0.03, "r²SCAN": "0.2 to 0.3, by where the extension begins"}, "Marcus's_barrier_eV": {"HSE06": 0.1, "DD-r²SCAN": 0.08, "HISS": 0.07}, "no_cross_section": "No usable electron–phonon coupling was obtained."}, "agreement_between_methods": {"the_level_lies": {"in the gap's lower half": "HSE06, DD-r²SCAN, HISS and r²SCAN"}, "the_lower_barrier_on_the_curves_is": {"neither, within 0.05 eV or both too high": "HSE06, DD-r²SCAN and HISS"}, "the_electron's_capture_is": {"not inverted": "HSE06, DD-r²SCAN, HISS and r²SCAN"}, "the_hole's_capture_is": {"not inverted": "HSE06, DD-r²SCAN, HISS and r²SCAN"}, "range_of_λ_among_the_hybrids_as_percent_of_its_mean": 15}, "atoms_in_HSE06": {"orbital_that_takes_the_carrier": "By Löwdin's projections at x = 0.5 and one k-point, which can make like atoms differ, it has 43% on O1 (mostly p) and 41% on O2 (mostly p), and 2% on the half of the atoms that is furthest from the defect.", "bonds_and_near_distances_that_change_most_Å_from_-1_to_-2": ["O1–O2 1.438 → 2.078", "O1–Sr1 2.904 → 2.491", "Zr2–O2 2.280 → 2.126", "Zr1–O1 2.260 → 2.130", "Hf1–O1 2.949 → 3.074", "O5–Sr1 2.854 → 2.976"], "columns": "atom | place at x = 0, in Å from the defect's middle | move to x = 1, in Å | moments at x = 0 and 1, in μB | Bader charges likewise", "nearest_atoms": ["Sr1 | 1.20 -1.51 0.30 | 0.04 -0.04 -0.01 | 0.00 0.02 | 1.61 1.60", "Al1 | -1.59 0.63 0.62 | 0.21 0.05 -0.01 | 0.00 0.01 | 2.58 2.58", "O1 | -0.12 0.95 -0.50 | 0.26 -0.39 0.07 | 0.00 0.48 | -0.83 -1.18", "O2 | -0.08 2.33 -0.93 | 0.06 0.21 -0.14 | 0.00 0.43 | -0.75 -1.09", "O3 | -2.09 -0.77 -0.36 | -0.02 0.05 0.05 | 0.00 0.01 | -1.52 -1.51", "O4 | -2.58 1.85 1.50 | 0.02 -0.04 -0.04 | 0.00 0.00 | -1.52 -1.50", "O5 | -0.66 -0.13 1.98 | -0.02 0.00 0.10 | 0.00 0.00 | -1.52 -1.50", "Zr1 | 1.12 1.01 -2.40 | -0.08 0.01 0.08 | 0.00 0.00 | 2.70 2.72", "O6 | -0.13 -2.87 1.65 | 0.00 0.00 0.01 | 0.00 0.00 | -1.37 -1.37", "O7 | 3.21 -0.62 -0.56 | 0.04 -0.03 0.03 | 0.00 0.00 | -1.37 -1.37", "O8 | 1.99 -0.67 2.39 | -0.01 -0.02 0.02 | 0.00 0.00 | -1.35 -1.35", "O9 | -0.32 -2.85 -1.06 | -0.01 -0.01 0.01 | 0.00 0.00 | -1.38 -1.38", "O10 | -2.87 1.99 -1.01 | -0.02 0.04 -0.04 | 0.00 0.00 | -1.38 -1.37", "O11 | 2.55 -3.21 -1.05 | 0.01 -0.02 -0.01 | 0.00 0.00 | -1.39 -1.39", "Hf1 | 1.45 3.30 0.37 | -0.04 -0.04 -0.06 | 0.00 0.00 | 2.77 2.78", "Zr2 | -1.66 3.31 -2.25 | 0.03 -0.01 0.00 | 0.00 0.02 | 2.73 2.74", "O12 | 0.51 4.93 -0.43 | 0.04 0.08 0.06 | 0.00 0.03 | -1.38 -1.37"]}, "curves_in_HSE06": {"columns": "x | Q in u½Å | the cell's energy in eV above its own minimum, of Al_Hf–Sr_Hf(-1) | of Al_Hf–Sr_Hf(-2). Brackets mark a point that the curve leaves out, as one charge's electrons are changing their state there or before it, and a dash one that wasn't obtained.", "points": ["-0.49 | -1.67 | 2.656 | –", "-0.38 | -1.31 | 1.445 | –", "-0.27 | -0.92 | 0.630 | –", "-0.18 | -0.60 | 0.243 | (3.820)", "0.00 | 0.00 | 0.000 | (3.451)", "0.25 | 0.85 | 0.317 | 2.015", "0.50 | 1.70 | 0.999 | 0.796", "0.75 | 2.55 | 1.752 | 0.177", "1.00 | 3.40 | 2.359 | 0.000", "1.22 | 4.14 | (2.720) | 0.111", "1.51 | 5.15 | (3.101) | 0.566", "1.83 | 6.23 | (3.633) | 1.364", "2.19 | 7.45 | – | 2.611"]}, "host_crystal": {"primitive_cell_Å": ["0.0000 5.0511 0.0000", "-0.0077 0.0000 5.0781", "5.2654 0.0000 -0.0080"], "supercell_matrix": [[-2, 1, -1], [1, -2, -1], [-1, -2, 1]], "nearest_image_Å": 12.5, "means_over_directions_in_r²SCAN": {"optical_permittivity": 4.88, "static_permittivity": 23.6, "mean_longitudinal_optical_phonon_meV": 83}, "masses_of_one_band_and_valley_in_HSE06": {"electron": {"density_of_states": 1.8, "harmonic_mean": 1.8}, "hole": {"density_of_states": 2.5, "harmonic_mean": 1.7}}}, "notes_on_the_results": {"notes_with_values_in_HSE06_unless_they_name_another_method": ["At the other charge's structure Al_Hf–Sr_Hf(-1) has a lower electronic state than the one whose values are given: by 0.36 eV in HSE06 (net spin 2 μB), 0.47 eV in DD-r²SCAN (net spin 2 μB), 0.58 eV in HISS (net spin 0 μB) and 0.31 eV in r²SCAN (net spin 2 μB).", "Al_Hf–Sr_Hf(-2) is never the lowest charge (a negative U), by at least 0.32 eV: -1 and -3 are equal at 1.88 eV from the valence band's edge.", "In r²SCAN the relaxation energy of Al_Hf–Sr_Hf(-1) is from a calculated point that the curves leave out, where the carrier has partly spread. The extended curve passes above it, at 1.91 eV, since the spreading lowers that point and the extension can overshoot."]}, "run_times": ["HSE06 relaxation and search for lower electronic states in our DFT code, 3 runs (144 atoms): 30 to 38 s each on one H100.", "HSE06 in our DFT code: both charges' relaxations, the points of both curves, and the searches for lower electronic states (144 atoms): 413 s on one H100.", "HSE06 relaxation of the perfect supercell, and band edges in the primitive cell, in our DFT code (144 atoms): 24 s on one H200.", "HSE06 electron–phonon couplings with the band edges in our DFT code (144 atoms): 67 s on one H100.", "DD-r²SCAN in our DFT code: both charges' relaxations, the points of both curves, and the searches for lower electronic states (144 atoms): 335 s on one H100.", "DD-r²SCAN relaxation of the perfect supercell, and band edges in the primitive cell, in our DFT code (144 atoms): 24 s on one H200.", "HISS in our DFT code: both charges' relaxations, the points of both curves, and the searches for lower electronic states (144 atoms): 334 s on one H100.", "HISS relaxation of the perfect supercell, and band edges in the primitive cell, in our DFT code (144 atoms): 34 s on one H200.", "r²SCAN in our DFT code: both charges' relaxations, the points of both curves, and the searches for lower electronic states (144 atoms): 965 s on 32 vCPUs (Intel Xeon 6975P-C).", "r²SCAN relaxation of the perfect supercell, and band edges in the primitive cell, in our DFT code (144 atoms): 17 s on 32 vCPUs (AMD EPYC)."]}